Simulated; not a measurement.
{"material": "amorphous Ga₂Si₂O₇ on monolayer WSe₂", "family": "amorphous insulators on monolayer channels", "design": {"channel": "WSe2", "host": "Ga", "guest": "Si", "share": 0.5, "nitrogen": 0}, "what": "one periodic stack of amorphous Ga₂Si₂O₇ and monolayer WSe₂, with two interfaces", "formula": "Ga26W12H8O95Se24Si26", "method": "A stack is periodic, with one perfect trigonal prismatic sheet of 12 formula units between the two faces of a film of the insulator. The film was melted and quenched alone by the learned potential PET-MAD, with every mass set to 25 u, and four hydrogens on each face, which extra anions balance (two H₂O in an oxide). Restraints kept it within 21 Å, the anions apart, and each hydrogen on an anion near its face. That potential, with D3's dispersion, laid the sheet on the film and set the stack's height. Then r²SCAN+rVV10 relaxed its atoms for up to about eight steps at Γ, and r²SCAN at one other k-point lined up the sheet and the film's middle by the potentials at their atoms. The insulator's edges are medians over 6 cells of the glass alone, which PET-MAD quenched and r²SCAN relaxed. They are from PBE0 with 1/ε∞ of exact exchange, in one snapshot of PET-MAD's zero-point and 300 K vibrations. The sheet is cut from the 2H crystal, as r²SCAN+rVV10 relaxes that. Its edges are the free sheet's in HSE06, each moved as spin–orbit coupling moves r²SCAN's. The code is our DFT code, but for the crystal, the spin–orbit shifts and the glass's ε∞, which are VASP's.", "check_against_measurements": {"summary": "This method failed its check, against 20 barriers for holes by photoemission on MoS₂ and WS₂ of one or more layers. A change of insulator was 1.31 eV off (root mean square), where 0.5 was allowed and predicting no change gives 1.28. The values were 1.0 eV off, and the worst, one each of TiO₂ and ZnO, 2.5 eV. Three changes of channel on silica were 0.95 eV off, against 0.57. Six conduction edges by internal photoemission were from 0.4 eV too low to 1.4 eV too high. These figures are from before hydrogen was tethered to the anions in the melt. The channel's gap, which the barrier for electrons subtracts, is unchecked, as are the density, the permittivity and the bonds.", "properties": {}}, "caveats": ["The barriers rest on the dipoles of the film's faces, which the potential and the assumed amount of hydrogen set, and the standard errors leave that out. The potential feels no long-range field, and nothing keeps a film unpolarised. So a stack's barriers are for the film's middle, between faces whose own can differ by 2 eV. An insulator that is grown on a sheet may meet it quite differently, and its screening of the sheet's gap isn't included.", "A stack has a gap if r²SCAN gives it over 0.3 eV at its one k-point. The others are averaged in, and the mean is unsound if they are the majority.", "By our own rule, a cell is partly crystallised if its cations' strongest Bragg peak is over half a perfect crystal's. Glassy ones have 0.15 to 0.4 of it, and some lie between.", "The hybrid's gaps of these glasses can miss those of real films by about 2 eV either way. Silica's is 9.9 eV against a measured 8.9 (Afanas'ev and Stesmans, 2000).", "The quick quench leaves defects in some films, such as molecules of water, or silicon with under four anions."], "against_photoemission": "This very pair wasn't compared. In the check's SiO₂ on multilayer WSe₂, the insulator's conduction edge over the channel's valence edge is 0.41 eV below one group's measured value. This design may miss by another amount.", "this_stack": {"electron_barrier_ev": -0.195, "hole_barrier_ev": 5.269, "r2scan_gap_at_one_k_point_ev": 1.164}, "mean_of_all_stacks": {"electron_barrier_ev": 0.275, "hole_barrier_ev": 4.8, "percent_with_a_gap": 100.0}, "partly_crystallised": false, "strongest_bragg_peak_of_the_cations": 0.17, "closest_pair_across_without_hydrogen": {"atoms": "Se–O", "angstrom": 3.02}, "hydrogens_on_no_anion": 0, "oxygens_with_two_or_more_hydrogens": 2, "silicons_with_under_four_anions": 0, "quench_ps": 13.8, "structure_from_learned_potential": {"lattice_angstrom": [[11.424, 0.0, 0.0], [-5.712, 9.894, 0.0], [0.0, 0.0, 26.554]], "sites_fractional": [["W", 0.1596, 0.6401, 0.0567], ["Se", 0.8278, 0.305, 0.9957], ["Se", 0.8252, 0.3065, 0.1201], ["W", 0.3259, 0.9728, 0.0554], ["Se", 0.9925, 0.6389, 0.9938], ["Se", 0.9927, 0.64, 0.1193], ["W", 0.1586, 0.1389, 0.0566], ["Se", 0.8268, 0.8071, 0.9936], ["Se", 0.8258, 0.8052, 0.1192], ["W", 0.326, 0.4734, 0.0568], ["Se", 0.9925, 0.1402, 0.9944], ["Se", 0.9934, 0.139, 0.1202], ["W", 0.4932, 0.8071, 0.0565], ["Se", 0.1585, 0.4722, 0.9945], ["Se", 0.1612, 0.4747, 0.1197], ["W", 0.4921, 0.3051, 0.0556], ["Se", 0.1586, 0.973, 0.9933], ["Se", 0.1603, 0.9727, 0.1189], ["W", 0.6593, 0.6403, 0.0559], ["Se", 0.3246, 0.3055, 0.9941], ["Se", 0.3269, 0.3062, 0.1189], ["W", 0.8265, 0.9729, 0.0569], ["Se", 0.4925, 0.6405, 0.9939], ["Se", 0.493, 0.6401, 0.1191], ["W", 0.6595, 0.1387, 0.0569], ["Se", 0.3262, 0.8056, 0.9934], ["Se", 0.3266, 0.808, 0.1186], ["W", 0.8264, 0.4728, 0.0567], ["Se", 0.4945, 0.1397, 0.993], ["Se", 0.491, 0.1383, 0.1179], ["W", 0.9929, 0.8064, 0.0563], ["Se", 0.6604, 0.4728, 0.9934], ["Se", 0.6571, 0.4723, 0.1176], ["W", 0.9934, 0.3059, 0.058], ["Se", 0.6605, 0.9733, 0.994], ["Se", 0.6593, 0.9726, 0.1197], ["O", 0.3051, 0.5553, 0.7861], ["O", 0.2471, 0.7861, 0.8204], ["O", 0.879, 0.3406, 0.6384], ["Ga", 0.1808, 0.8732, 0.631], ["O", 0.3639, 0.8689, 0.33], ["Ga", 0.4603, 0.3108, 0.3521], ["O", 0.6236, 0.7613, 0.7937], ["O", 0.102, 0.9196, 0.6819], ["O", 0.7907, 0.603, 0.4098], ["O", 0.8984, 0.2325, 0.8535], ["Si", 0.8655, 0.6495, 0.6016], ["O", 0.8694, 0.8573, 0.7497], ["O", 0.7328, 0.1412, 0.4671], ["O", 0.2994, 0.0294, 0.2419], ["Ga", 0.2063, 0.039, 0.2963], ["O", 0.6997, 0.2402, 0.812], ["O", 0.7484, 0.4707, 0.2208], ["Si", 0.7453, 0.8801, 0.7618], ["O", 0.5004, 0.4637, 0.792], ["O", 0.1136, 0.246, 0.5851], ["O", 0.07, 0.6887, 0.386], ["Ga", 0.8639, 0.2931, 0.4404], ["Ga", 0.9807, 0.082, 0.5689], ["Si", 0.7602, 0.2827, 0.6804], ["Si", 0.3913, 0.4694, 0.666], ["Ga", 0.2907, 0.8685, 0.2604], ["O", 0.8152, 0.494, 0.5883], ["O", 0.8314, 0.6336, 0.8709], ["Si", 0.881, 0.3978, 0.583], ["O", 0.2706, 0.7473, 0.4396], ["Ga", 0.2138, 0.4475, 0.437], ["O", 0.1058, 0.0677, 0.4565], ["O", 0.7875, 0.2707, 0.5485], ["Ga", 0.983, 0.7268, 0.3347], ["O", 0.0484, 0.4411, 0.4451], ["O", 0.6197, 0.2815, 0.6657], ["O", 0.8541, 0.9954, 0.6161], ["O", 0.1674, 0.1084, 0.7558], ["Ga", 0.4383, 0.1115, 0.4515], ["O", 0.0496, 0.0461, 0.2754], ["O", 0.1276, 0.8435, 0.2972], ["O", 0.6164, 0.0711, 0.3279], ["Si", 0.291, 0.941, 0.8101], ["Ga", 0.8874, 0.4604, 0.2508], ["O", 0.0747, 0.973, 0.5536], ["O", 0.5195, 0.2923, 0.8514], ["O", 0.5344, 0.8656, 0.6356], ["O", 0.313, 0.4444, 0.4931], ["Si", 0.1655, 0.1119, 0.8177], ["O", 0.6078, 0.3914, 0.3057], ["O", 0.0378, 0.4842, 0.5633], ["O", 0.8906, 0.8249, 0.3475], ["O", 0.1447, 0.0732, 0.3589], ["Si", 0.1944, 0.5676, 0.2595], ["O", 0.408, 0.7981, 0.7282], ["Ga", 0.9219, 0.7658, 0.7105], ["Si", 0.5069, 0.786, 0.6897], ["Si", 0.9536, 0.5172, 0.7546], ["O", 0.0227, 0.0913, 0.8365], ["Ga", 0.2491, 0.7073, 0.3695], ["O", 0.7837, 0.2895, 0.2836], ["O", 0.3381, 0.3164, 0.3056], ["O", 0.4739, 0.0124, 0.4108], ["O", 0.8955, 0.0387, 0.4025], ["O", 0.7998, 0.026, 0.7879], ["Si", 0.4728, 0.5915, 0.3766], ["Si", 0.4676, 0.0234, 0.3512], ["O", 0.4837, 0.4047, 0.6834], ["O", 0.8782, 0.8488, 0.4612], ["O", 0.3545, 0.2099, 0.4255], ["Ga", 0.2611, 0.0727, 0.5421], ["Ga", 0.0086, 0.5864, 0.4424], ["Ga", 0.1638, 0.4143, 0.7465], ["O", 0.3827, 0.4832, 0.6063], ["O", 0.3423, 0.1427, 0.6812], ["O", 0.1746, 0.291, 0.4054], ["O", 0.2878, 0.7708, 0.5377], ["O", 0.3346, 0.5902, 0.396], ["O", 0.9581, 0.6589, 0.7502], ["O", 0.3429, 0.2526, 0.5297], ["O", 0.1077, 0.5486, 0.7375], ["O", 0.6697, 0.8758, 0.7068], ["O", 0.4641, 0.4517, 0.3982], ["Ga", 0.4826, 0.6037, 0.7749], ["O", 0.321, 0.999, 0.5922], ["Si", 0.4387, 0.3732, 0.8416], ["O", 0.1781, 0.5831, 0.3189], ["O", 0.5214, 0.2395, 0.2219], ["Si", 0.5955, 0.3924, 0.2432], ["O", 0.0221, 0.2621, 0.7675], ["Ga", 0.4262, 0.3776, 0.4711], ["O", 0.2737, 0.951, 0.7494], ["O", 0.8571, 0.0978, 0.3085], ["Si", 0.7041, 0.4619, 0.4397], ["O", 0.7189, 0.1282, 0.6891], ["O", 0.8338, 0.4437, 0.4586], ["Ga", 0.2728, 0.3583, 0.5592], ["O", 0.4992, 0.9756, 0.2321], ["Ga", 0.1534, 0.6501, 0.5843], ["O", 0.832, 0.3924, 0.7253], ["O", 0.2778, 0.4848, 0.2491], ["O", 0.8261, 0.677, 0.6561], ["O", 0.2791, 0.2607, 0.836], ["O", 0.9393, 0.4676, 0.8127], ["O", 0.6296, 0.3417, 0.3963], ["O", 0.4581, 0.4741, 0.888], ["Ga", 0.7754, 0.754, 0.4025], ["O", 0.8257, 0.7124, 0.5555], ["O", 0.0459, 0.4817, 0.232], ["O", 0.2477, 0.3943, 0.6936], ["Si", 0.4925, 0.2712, 0.6963], ["O", 0.9106, 0.0737, 0.506], ["Si", 0.1925, 0.1623, 0.4099], ["Si", 0.2367, 0.8114, 0.4858], ["O", 0.2715, 0.7161, 0.2331], ["Si", 0.9418, 0.0163, 0.4567], ["Ga", 0.4253, 0.9026, 0.5876], ["O", 0.5043, 0.466, 0.2339], ["O", 0.1969, 0.9946, 0.8372], ["Si", 0.6596, 0.1486, 0.5188], ["O", 0.4064, 0.1226, 0.3364], ["O", 0.474, 0.5841, 0.3156], ["Ga", 0.9489, 0.0173, 0.3371], ["Si", 0.7792, 0.1743, 0.3228], ["O", 0.0657, 0.7323, 0.491], ["Ga", 0.7286, 0.0073, 0.6486], ["Ga", 0.9639, 0.8166, 0.5155], ["O", 0.4768, 0.6268, 0.6935], ["O", 0.5091, 0.2405, 0.7548], ["Ga", 0.7521, 0.3906, 0.3403], ["O", 0.4481, 0.0458, 0.8229], ["Si", 0.5459, 0.2045, 0.8096], ["O", 0.285, 0.9732, 0.4872], ["Ga", 0.2671, 0.6932, 0.7696], ["Si", 0.2234, 0.0382, 0.7181], ["O", 0.8872, 0.5491, 0.3119], ["O", 0.2693, 0.7688, 0.6328], ["Si", 0.3921, 0.4594, 0.2754], ["O", 0.8072, 0.3853, 0.896], ["O", 0.6058, 0.7228, 0.3976], ["O", 0.6056, 0.4579, 0.4826], ["O", 0.0369, 0.7233, 0.6001], ["O", 0.8314, 0.2828, 0.3715], ["Si", 0.936, 0.1541, 0.8105], ["O", 0.5828, 0.0147, 0.5541], ["Si", 0.8366, 0.3318, 0.8441], ["O", 0.5491, 0.1933, 0.5031], ["H", 0.5312, 0.0725, 0.2315], ["H", 0.0055, 0.0086, 0.2439], ["H", 0.5605, 0.9642, 0.2539], ["H", 0.4265, 0.1637, 0.2308], ["H", 0.8934, 0.6618, 0.8428], ["H", 0.8061, 0.4699, 0.8914], ["H", 0.4056, 0.4319, 0.9178], ["H", 0.7579, 0.6454, 0.8595]]}, "structure_after_r2scan": {"lattice_angstrom": [[11.424, 0.0, 0.0], [-5.712, 9.894, 0.0], [0.0, 0.0, 26.554]], "sites_fractional": [["W", 0.105, 0.5786, 0.0564], ["Se", 0.7704, 0.2435, 0.9946], ["Se", 0.7705, 0.2456, 0.1203], ["W", 0.2703, 0.9115, 0.056], ["Se", 0.938, 0.5795, 0.9941], ["Se", 0.9387, 0.5788, 0.1193], ["W", 0.1045, 0.0786, 0.0567], ["Se", 0.7714, 0.7462, 0.9936], ["Se", 0.7702, 0.7441, 0.1198], ["W", 0.2698, 0.4108, 0.0565], ["Se", 0.9372, 0.0787, 0.9941], ["Se", 0.938, 0.0783, 0.12], ["W", 0.437, 0.7459, 0.0564], ["Se", 0.1028, 0.4107, 0.9936], ["Se", 0.1052, 0.4124, 0.1196], ["W", 0.437, 0.245, 0.0559], ["Se", 0.1033, 0.9119, 0.9934], ["Se", 0.1047, 0.9119, 0.1196], ["W", 0.6046, 0.579, 0.0561], ["Se", 0.2701, 0.2446, 0.9933], ["Se", 0.2716, 0.2454, 0.1196], ["W", 0.7708, 0.9114, 0.057], ["Se", 0.4365, 0.5784, 0.9941], ["Se", 0.4372, 0.5787, 0.1191], ["W", 0.6039, 0.0781, 0.0572], ["Se", 0.2706, 0.7451, 0.993], ["Se", 0.2707, 0.7458, 0.119], ["W", 0.7711, 0.4117, 0.0566], ["Se", 0.4382, 0.0783, 0.9933], ["Se", 0.4357, 0.0781, 0.1189], ["W", 0.9374, 0.7457, 0.0568], ["Se", 0.6052, 0.4119, 0.9931], ["Se", 0.6031, 0.4119, 0.1181], ["W", 0.9374, 0.2452, 0.0572], ["Se", 0.6049, 0.9127, 0.9939], ["Se", 0.6035, 0.9109, 0.1198], ["O", 0.3208, 0.5685, 0.7863], ["O", 0.2651, 0.8012, 0.8196], ["O", 0.8904, 0.3377, 0.6364], ["Ga", 0.197, 0.892, 0.632], ["O", 0.379, 0.8848, 0.3317], ["Ga", 0.4714, 0.3211, 0.3506], ["O", 0.6384, 0.7727, 0.7927], ["O", 0.1183, 0.9384, 0.6828], ["O", 0.805, 0.62, 0.4123], ["O", 0.9176, 0.2478, 0.8522], ["Si", 0.8817, 0.6669, 0.6035], ["O", 0.887, 0.8723, 0.7514], ["O", 0.746, 0.1576, 0.4682], ["O", 0.3082, 0.0441, 0.2432], ["Ga", 0.199, 0.0428, 0.2921], ["O", 0.7191, 0.2568, 0.8107], ["O", 0.7557, 0.4845, 0.2205], ["Si", 0.7612, 0.8936, 0.7622], ["O", 0.5036, 0.4652, 0.7851], ["O", 0.1296, 0.2603, 0.5857], ["O", 0.0815, 0.7063, 0.3868], ["Ga", 0.8774, 0.3093, 0.4411], ["Ga", 0.9953, 0.0985, 0.5682], ["Si", 0.7759, 0.2924, 0.68], ["Si", 0.4094, 0.4829, 0.665], ["Ga", 0.3078, 0.8868, 0.2619], ["O", 0.8347, 0.5099, 0.5962], ["O", 0.7952, 0.6114, 0.8724], ["Si", 0.8959, 0.4121, 0.5845], ["O", 0.2803, 0.7584, 0.4402], ["Ga", 0.2251, 0.4612, 0.4367], ["O", 0.1145, 0.0736, 0.4532], ["O", 0.7976, 0.2959, 0.5467], ["Ga", 0.9925, 0.7402, 0.335], ["O", 0.0618, 0.4571, 0.4461], ["O", 0.6359, 0.2903, 0.6639], ["O", 0.8655, 0.0085, 0.614], ["O", 0.1924, 0.1305, 0.7568], ["Ga", 0.4489, 0.1245, 0.4496], ["O", 0.0325, 0.0253, 0.2721], ["O", 0.1391, 0.8556, 0.2986], ["O", 0.6364, 0.0826, 0.3303], ["Si", 0.3095, 0.9564, 0.8098], ["Ga", 0.8959, 0.4771, 0.2493], ["O", 0.087, 0.9878, 0.5526], ["O", 0.537, 0.3089, 0.8488], ["O", 0.5493, 0.8803, 0.6357], ["O", 0.3249, 0.4579, 0.4927], ["Si", 0.1851, 0.1291, 0.8189], ["O", 0.6184, 0.4078, 0.3054], ["O", 0.0528, 0.5007, 0.5652], ["O", 0.9016, 0.8384, 0.3493], ["O", 0.153, 0.0892, 0.3557], ["Si", 0.204, 0.5814, 0.2619], ["O", 0.4241, 0.8091, 0.7281], ["Ga", 0.9409, 0.784, 0.7114], ["Si", 0.524, 0.7987, 0.6895], ["Si", 0.9717, 0.5309, 0.7534], ["O", 0.0392, 0.1041, 0.8354], ["Ga", 0.2607, 0.7241, 0.3696], ["O", 0.7947, 0.3057, 0.2846], ["O", 0.3449, 0.3275, 0.3071], ["O", 0.4907, 0.0232, 0.4128], ["O", 0.9006, 0.0464, 0.4023], ["O", 0.8151, 0.0395, 0.7878], ["Si", 0.4843, 0.6035, 0.3768], ["Si", 0.4874, 0.0378, 0.3528], ["O", 0.5034, 0.418, 0.68], ["O", 0.8852, 0.8622, 0.4635], ["O", 0.3631, 0.221, 0.4245], ["Ga", 0.2741, 0.0867, 0.5412], ["Ga", 0.02, 0.6009, 0.442], ["Ga", 0.1818, 0.4266, 0.7465], ["O", 0.3968, 0.4972, 0.6055], ["O", 0.359, 0.1568, 0.6801], ["O", 0.1817, 0.3015, 0.4069], ["O", 0.3021, 0.7871, 0.5381], ["O", 0.3475, 0.6032, 0.3968], ["O", 0.9809, 0.6744, 0.7468], ["O", 0.3538, 0.2657, 0.5283], ["O", 0.1256, 0.5605, 0.7364], ["O", 0.6871, 0.8881, 0.7064], ["O", 0.4748, 0.4629, 0.3983], ["Ga", 0.4975, 0.6149, 0.7753], ["O", 0.3345, 0.0151, 0.5917], ["Si", 0.4558, 0.3888, 0.8387], ["O", 0.186, 0.594, 0.3219], ["O", 0.5321, 0.2498, 0.2231], ["Si", 0.603, 0.4044, 0.2423], ["O", 0.0384, 0.2735, 0.7658], ["Ga", 0.4368, 0.3906, 0.4693], ["O", 0.2903, 0.966, 0.749], ["O", 0.8823, 0.1255, 0.3087], ["Si", 0.7165, 0.4761, 0.4403], ["O", 0.7339, 0.1383, 0.6914], ["O", 0.8468, 0.4589, 0.4592], ["Ga", 0.2873, 0.3734, 0.5584], ["O", 0.5046, 0.9923, 0.2332], ["Ga", 0.1676, 0.6681, 0.5848], ["O", 0.851, 0.4085, 0.7224], ["O", 0.2831, 0.4945, 0.2519], ["O", 0.8432, 0.7039, 0.6564], ["O", 0.2952, 0.2779, 0.8388], ["O", 0.956, 0.4811, 0.8111], ["O", 0.6442, 0.3579, 0.3965], ["O", 0.4947, 0.5098, 0.8788], ["Ga", 0.7866, 0.7687, 0.404], ["O", 0.8394, 0.7197, 0.5549], ["O", 0.0566, 0.4998, 0.2342], ["O", 0.2676, 0.4081, 0.6938], ["Si", 0.5105, 0.2843, 0.6947], ["O", 0.9309, 0.0965, 0.5048], ["Si", 0.2022, 0.1739, 0.408], ["Si", 0.2489, 0.8252, 0.4862], ["O", 0.2883, 0.7316, 0.2378], ["Si", 0.9525, 0.0292, 0.4562], ["Ga", 0.4405, 0.92, 0.5883], ["O", 0.508, 0.4737, 0.2343], ["O", 0.2169, 0.0115, 0.8371], ["Si", 0.6711, 0.1676, 0.5189], ["O", 0.431, 0.14, 0.3393], ["O", 0.4848, 0.595, 0.3161], ["Ga", 0.9549, 0.0273, 0.3366], ["Si", 0.7962, 0.1938, 0.3237], ["O", 0.0782, 0.7459, 0.4919], ["Ga", 0.7435, 0.0208, 0.649], ["Ga", 0.9762, 0.8299, 0.5155], ["O", 0.4946, 0.6403, 0.6921], ["O", 0.5286, 0.2531, 0.7528], ["Ga", 0.7623, 0.4057, 0.3393], ["O", 0.4673, 0.061, 0.8215], ["Si", 0.565, 0.2196, 0.8084], ["O", 0.2969, 0.9866, 0.4868], ["Ga", 0.2824, 0.7055, 0.7697], ["Si", 0.2421, 0.056, 0.7186], ["O", 0.897, 0.5646, 0.3119], ["O", 0.2847, 0.7874, 0.6332], ["Si", 0.3994, 0.47, 0.2761], ["O", 0.8273, 0.3963, 0.8966], ["O", 0.617, 0.7349, 0.3978], ["O", 0.6153, 0.4693, 0.4827], ["O", 0.0533, 0.7428, 0.6009], ["O", 0.8466, 0.3013, 0.3725], ["Si", 0.9529, 0.1677, 0.8099], ["O", 0.5987, 0.0368, 0.5563], ["Si", 0.8552, 0.3468, 0.8439], ["O", 0.5566, 0.2053, 0.5023], ["H", 0.543, 0.0906, 0.2308], ["H", 0.022, 0.0753, 0.245], ["H", 0.5731, 0.973, 0.2448], ["H", 0.4357, 0.1775, 0.231], ["H", 0.8473, 0.6792, 0.8475], ["H", 0.8143, 0.4745, 0.8931], ["H", 0.4514, 0.5, 0.9111], ["H", 0.7107, 0.6108, 0.8758]]}, "definitions": "The barrier for holes is the channel's valence edge less the insulator's, and that for electrons is the insulator's conduction edge less the channel's. By our own rule, the glass's valence edge passes over one filled level for every 20 anions, which in oxides usually puts it 0.2 to 0.7 eV under the highest, and with nitrogen can put it further. Its conduction edge passes over up to as many empty levels that are spread over fewer than ten atoms.", "run_times": ["r²SCAN and HSE06 on the channel in our DFT code, 2 runs (3 to 12 atoms): 24 to 45 s each on 16 vCPUs (AMD EPYC, Intel Xeon).", "melt, quench and vibrations of the glass with PET-MAD, 6 runs (121 atoms): 2,472 to 2,570 s each on 4 vCPUs (AMD EPYC).", "r²SCAN relaxation of the glass in our DFT code, 6 runs (121 atoms): 271 to 536 s each on 16 vCPUs (AMD EPYC, Intel Xeon).", "levels of the glass in our DFT code, once with HSE06 and twice with dielectric-dependent PBE0, 6 runs (121 atoms): 306 to 722 s each on 16 vCPUs (AMD EPYC).", "melt and quench of the film with PET-MAD, 16 runs (155 atoms): 1,133 to 2,859 s each on 4 vCPUs (AMD EPYC, Intel Xeon).", "relaxation of the sheet on the film with PET-MAD and D3, 16 runs (191 atoms): 289 to 915 s each on 4 vCPUs (AMD EPYC, Intel Xeon).", "r²SCAN+rVV10 relaxation of the stack in our DFT code, 16 runs (191 atoms): 80 to 355 s each on 16 vCPUs (AMD EPYC, Intel Xeon)."]}